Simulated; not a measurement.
{"formula": "RbAgSrCl4", "space_group": "P2_1/m", "property": "relaxed structure and formation energy", "method": {"name": "r²SCAN+rVV10", "program": "dft"}, "notes": ["A learned potential took the relaxation's first steps, and DFT finished it. No distortion of lower symmetry was looked for, except any that an order of spins or orbitals brings, so the crystal may be unstable against one.", "The hull is built from a list of measured and predicted phases of these elements, in the same method. Most of those were relaxed by a learned potential and then loosely by DFT, which in a few left the potential's cell as it was.", "In our tests the cohesive energies of 22 transition metals missed by 0.4 eV per atom on average, and a compound carries its elements' errors in proportion.", "A label such as Cl1 counts that element's sites, in the structure's order.", "The formation energy is relative to bcc Rb, fcc Ag, fcc Sr (ferromagnetic in r²SCAN+rVV10, unlike the real metal; the moments lower that metal by about 8 meV per Sr atom) and Cl₂ molecules.", "Our list of phases has no other structure of this formula, so none was compared.", "r²SCAN+rVV10 puts Cu's and Ag's filled d levels too high, so such a compound's gap is typically 1 to 2 eV too narrow, and can close."], "structure": {"cell": {"a": 6.993, "b": 6.843, "c": 8.923, "beta": 109.58}, "sites": [["Rb", "2e", 0.2691, 0.25, 0.4471], ["Ag", "2e", 0.7406, 0.25, 0.807], ["Sr", "2e", 0.2692, 0.25, 0.9433], ["Cl", "2e", 0.9449, 0.25, 0.6301], ["Cl", "2e", 0.9652, 0.25, 0.0985], ["Cl", "4f", 0.4705, 0.5126, 0.7839]], "relaxed_in": "r²SCAN+rVV10", "before_relaxation": {"source": "a calculated one from the Alexandria database", "space_group": "P2_1/m", "cell": {"a": 7.205, "b": 7.131, "c": 9.207, "beta": 109.63}, "sites": [["Rb", "2e", 0.2459, 0.25, 0.4483], ["Ag", "2e", 0.7384, 0.25, 0.8158], ["Sr", "2e", 0.2794, 0.25, 0.948], ["Cl", "2e", 0.9539, 0.25, 0.649], ["Cl", "2e", 0.9845, 0.25, 0.0962], ["Cl", "4f", 0.4752, 0.5086, 0.7899]]}}, "values": {"formation_energy_eV_per_atom": -2.045, "energy_above_hull_meV_per_atom": 73, "cohesive_energy_eV_per_atom": 3.64, "band_gap_eV": 3.71, "gap_is_direct": false, "least_direct_gap_eV": 3.79, "density_g_per_cm3": 3.49, "volume_Å3_per_atom": 28.74, "magnetic_order": "none", "dimensions_of_bonding": 3, "is_polar": false, "nearest_neighbours_Å": {"Ag–Cl": 2.46, "Sr–Cl": 2.9, "Rb–Cl": 3.12}, "neighbours": {"Rb": "8 Cl at 3.12 to 3.71 Å", "Ag": "4 Cl (1 at 2.46, 1 at 2.55 and 2 at 2.57 Å) [AgCl₄ tetrahedron, angles 89 to 121°]", "Sr": "8 Cl (6 at 2.90 to 2.98 and 2 at 3.76 Å) and 1 Ag at 3.48 Å", "Cl1": "1 Ag at 2.46 Å, 1 Sr at 2.95 Å and 3 Rb (1 at 3.21 and 2 at 3.71 Å)", "Cl2": "1 Ag at 2.55 Å, 3 Sr (1 at 2.90 and 2 at 3.76 Å) and 1 Rb at 3.12 Å", "Cl3": "1 Ag at 2.57 Å, 2 Sr at 2.93 and 2.98 Å and 2 Rb at 3.38 and 3.57 Å"}, "shortest_distances_of_other_pairs_Å": {"Rb–Ag": 3.75}, "lowest_mixture_of_other_formulas": [{"formula": "RbSr2Cl5", "space_group": "P2_1/c", "share_of_atoms": 0.571, "formation_energy_eV_per_atom": -2.795, "structure_is_from": "the Materials Project"}, {"formula": "AgCl", "space_group": "Fm-3m", "share_of_atoms": 0.214, "formation_energy_eV_per_atom": -0.673, "structure_is_from": "the Materials Project"}, {"formula": "Rb2AgCl3", "space_group": "Pnma", "share_of_atoms": 0.214, "formation_energy_eV_per_atom": -1.755, "structure_is_from": "the Materials Project"}], "energy_above_that_mixture_meV_per_atom": 73}, "notes_on_the_results": {"notes": ["Through its 4 Cl, Ag shares edges with 4 Sr. Through its 8 Cl, Sr shares edges with 4 Ag and 4 Sr, and corners with 2 Sr. That count leaves out Rb.", "No moments survive from a start with parallel spins.", "The band gap is indirect, from the zone-boundary point k = (0.5, 0, 0) to Γ. The least direct gap lies at Γ. Here k is in the reciprocal axes of the conventional cell."], "on_the_method": {"known_error": "On compounds with a large volume per atom in our tests, it missed measured formation enthalpies by 0.06 eV per atom and volumes by 1.7% on average. Its competing phases and elements may have used any of our builds. Put on one zero, their energies agreed within 0.13 meV per atom in nine of ten, but about one magnetic run in fifty ended in another state."}}, "run_times": {"relaxation_and_ground_state": ["The learned potential PET-MAD, first guess at the structure, which DFT may not use (14 atoms): 13 s on 4 vCPUs (AMD EPYC).", "r²SCAN+rVV10 single point (14 atoms, 24 k-points, spin-polarised): 36 s on 4 vCPUs (Intel Xeon).", "r²SCAN+rVV10 single point (14 atoms, 96 k-points): 9 s on 16 vCPUs (Intel Xeon).", "r²SCAN+rVV10 relaxation (14 atoms, 24 k-points, 6 steps): 7 s on 16 vCPUs (AMD EPYC).", "r²SCAN+rVV10 single point with band energies, 2 runs (14 atoms, 24 k-points): 3 s (bands at 22 k-points) and 19 s (bands at 76 k-points) on 16 vCPUs.", "Together these used 13 vCPU-minutes."]}}